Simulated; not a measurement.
{"material": "I4/mmm VNi₃(101) on Pm-3m Fe₄N(110)", "family": "joints between two conductors", "design": {"substrate": "Fe4N", "film": "VNi3", "fit": 1}, "method": "One abrupt interface between two stoichiometric slabs in vacuum, at 0 K, with the film strained to the substrate. Indices are on the axes of each space group's standard setting. Each crystal was relaxed beforehand in r²SCAN+rVV10 in VASP. The learned potential PET-MAD ranked its faces and endings, and with D3 chose the arrangement, and but for magnetic metals and some other magnets set the film's thinning and inner displacements and each slab's far face, which DFT holds as they are. r²SCAN+rVV10 in our DFT code (PAW, 480 eV, dipole correction) relaxed up to 6 Å on each side of the interface, and the same atoms of each slab alone, for up to three pairs of endings. The values are those of the pair with the highest work of separation less the cost of its two cuts, which is the potential's less what the bare slabs gain in DFT.", "check_against_measurements": {"summary": "The works were compared with published values for 30 pairs. The 6 pairs of solid elements, whose values rest on estimated surface energies, were 0.27 J/m² off (root mean square), but the 24 of a metal on a carbide, nitride or boride, mostly measured as liquid drops and then raised by 28% (the median by which the solid metals' calculated surface energies exceed their liquids' measured surface tensions), were 1.3 J/m² too high on average, and their differences hardly beat predicting none (1.15 against 1.26 J/m²). The work functions of 41 faces, nearly all of elements, were 0.31 eV off, and 0.11 eV too low on average. Works between other compounds, and the distance, are unchecked. About a fifth of the library was added after this comparison: most of its magnets, ordered alloys and semimetals, every crystal of over 24 atoms, and those with Pr, Nd or a noble gas.", "properties": {"work of separation": {"bar": "missed, with an error in a change of 1.18 J/m², against a bar of 0.45 and 1.44 for predicting no change", "least_change_taken_as_resolved": "1.45 J/m²"}, "contact potential": {"bar": "missed, with an error in a change of 0.41 eV, against a bar of 0.30 and 0.82 for predicting no change", "least_change_taken_as_resolved": "0.45 eV"}}}, "warnings": ["r²SCAN often makes a magnetic metal's moments too large, as it may Fe₄N's.", "Nothing tests how far the two crystals would react in time, or whether this interface could be grown. Other faces, endings or oxygen contents can give very different values."], "substrate": {"formula": "Fe4N", "space_group": "Pm-3m", "lattice_lengths_A": [3.789, 3.789, 3.789], "face": "(110)", "cells_in_the_ending": 1, "outer_planes_before_relaxing": "Fe₂, Fe₂N at 1.3 Å, Fe₂ at 2.7 Å", "on_the_relaxed_bare_face": "each element's outermost atom lies at a depth of 0.0 Å for Fe and 1.1 Å for N", "bare_work_function_eV": 4.01}, "film": {"formula": "VNi3", "space_group": "I4/mmm", "lattice_lengths_A": [3.484, 3.484, 7.109], "face": "(101)", "cells_in_the_ending": 1, "outer_planes_before_relaxing": "Ni, Ni at 0.8 Å, V at 1.6 Å, Ni at 2.3 Å", "on_the_relaxed_bare_face": "each element's outermost atom lies at a depth of 0.0 Å for Ni and 1.4 Å for V", "note": "The lattice lengths are the unstrained crystal's, and the bare levels the strained film's.", "bare_work_function_eV": 4.7}, "fit": "3 cells of VNi₃(101) on 2 of Fe₄N(110), with [13-1] along [1-11], in 40.6 Å² and 98 atoms; the film is strained by +2.5% and −4.3% in the plane and +0.4% along its normal", "values": {"work_of_separation_J_per_m2": 5.24, "shortest_distance_across_A": 2.32, "contact_potential_eV": 0.69}, "standard_errors": {"work_of_separation_J_per_m2": 0.03, "contact_potential_eV": 0.56, "shortest_distance_across_A": 0.02}, "definitions": {"work_of_separation_J_per_m2": "The energy to part the interface into two relaxed slabs, with the film still strained.", "shortest_distance_across_A": "The shortest distance between an atom of the substrate and one of the film.", "contact_potential_eV": "The film's work function less the substrate's, on the bare faces that join.", "standard_errors": "Rough allowances for tied endings, a field in a slab, charge in r²SCAN's bands or a semimetal's gap on the k-mesh. They aren't statistical, and leave out the method's own error."}, "search": ["the learned potential PET-MAD, with D3's dispersion, relaxed 72 placings of 9 pairs of endings, and has a work of separation of 6.41 J/m² for this one", "Fe₄N ends, before relaxing and in one cell of its face, in Fe₂, Fe₂N at 1.3 Å, Fe₂ at 2.7 Å", "VNi₃ ends, before relaxing and in one cell of its face, in Ni, Ni at 0.8 Å, V at 1.6 Å, Ni at 2.3 Å", "the potential has no spin, and was given Cr in place of Fe", "in the search, magnetic Fe₄N kept its bulk's structure throughout"], "other_endings": ["in the same DFT with VNi₃ ending in V, Ni at 0.8 Å, Ni at 1.6 Å, Ni at 2.3 Å, which ranks 0.00 J/m² behind: contact potential −0.44 eV and work of separation 5.30 J/m², with a bare work function of 3.57 eV for VNi₃ and Ni–Fe nearest across (its joined cell's furthest atom, of Fe, moved 0.45 Å)", "in the same DFT with Fe₄N ending in Fe, Fe₂N at 1.3 Å, Fe₂ at 2.7 Å (the cut goes through a plane of Fe₂, and leaves it partly filled, with Fe) and VNi₃ ending in V, Ni at 0.8 Å, Ni at 1.6 Å, Ni at 2.3 Å, which ranks 0.25 J/m² behind: contact potential −0.17 eV and work of separation 5.34 J/m², with a bare work function of 3.74 eV for Fe₄N, a bare work function of 3.57 eV for VNi₃ and V–N nearest across (its joined cell's furthest atom, of V, moved 2.07 Å; less sure, for a rearranged joined cell)", "another pair of endings ties with the first, in this ranking or in the potential's alone, so its values could have come first"], "bonding": "shortest distance across 2.32 Å (Ni–Fe, the film's atom first); contacts within 1.17 times their covalent radii and 0.7 Å of both atoms' shortest: Ni–Fe 54.2 per nm² at 2.32–2.81 Å, V–Fe 4.9 per nm² at 2.67 Å", "magnetism": ["bulk Fe₄N is ferromagnetic, with 2.7 to 3.1 µB on Fe and 10.9 µB for each formula unit, which came lowest from 6 collinear starts in VASP's r²SCAN before it was relaxed, by 132 meV for each magnetic atom; longer and non-collinear orders weren't tried, and the real crystal's may differ", "in our DFT code's spheres, which differ from VASP's, its magnetic atoms nearest the interface have 2.5 to 3.2 µB on Fe, against 2.8 to 3.1 µB on Fe at the bare face; inside the slab they have 2.5 to 3.1 µB on Fe", "with spins started as in the bulk, the joined cell has 113.5 µB, and its parts 112.9"], "moments_of_the_structures_atoms_bohr_magnetons": [3.25, 2.58, 0.06, 2.53, 2.53, 3.1, 2.54, 0.09, 2.52, 2.52, 3.11, 2.51, 0.07, 2.5, 2.5, 3.1, 2.53, 0.07, 2.49, 2.49, 3.03, 2.47, 0.02, 2.51, 2.5, 3.25, 2.58, 0.06, 2.53, 2.53, 3.1, 2.55, 0.1, 2.52, 2.52, 3.11, 2.51, 0.07, 2.53, 2.53, 3.1, 2.56, 0.07, 2.47, 2.47, 3.18, 2.47, 0.02, 2.71, 2.71, -0.29, 0.76, -0.01, 0.02, 0.04, -0.09, 0.01, 0.01, 0.0, -0.0, 0.03, -0.05, 0.02, -0.35, 0.25, 0.6, -0.3, 0.76, -0.0, 0.01, 0.04, -0.09, 0.02, 0.01, 0.0, -0.0, 0.02, -0.06, 0.05, -0.29, 0.25, 0.59, -0.29, 0.76, -0.01, 0.02, 0.03, -0.09, 0.01, 0.01, 0.01, -0.0, 0.03, -0.07, 0.02, -0.35, 0.33, 0.52], "structure": {"cell_A": [[3.789, 5.359, 0.0], [-3.789, 5.359, 0.0], [0.0, 0.0, 38.4]], "symbols": "Fe Fe N Fe Fe Fe Fe N Fe Fe Fe Fe N Fe Fe Fe Fe N Fe Fe Fe Fe N Fe Fe Fe Fe N Fe Fe Fe Fe N Fe Fe Fe Fe N Fe Fe Fe Fe N Fe Fe Fe Fe N Fe Fe Ni V Ni Ni Ni V Ni Ni Ni V Ni Ni Ni V Ni Ni Ni V Ni Ni Ni V Ni Ni Ni V Ni Ni Ni V Ni Ni Ni V Ni Ni Ni V Ni Ni Ni V Ni Ni Ni V Ni Ni", "substrate_atoms": 50, "positions_from_the_learned_potential_A": [[0.0, 2.68, 6.77], [0.0, 0.0, 6.77], [-1.89, 5.36, 6.77], [1.89, 4.02, 8.11], [-1.89, 6.7, 8.11], [0.0, 0.0, 9.45], [0.0, 2.68, 9.45], [1.89, 2.68, 9.45], [-1.89, 6.7, 10.79], [1.89, 4.02, 10.79], [0.0, 2.68, 12.13], [0.0, 0.0, 12.13], [-1.89, 5.36, 12.13], [1.89, 4.02, 13.46], [-1.89, 6.7, 13.46], [0.0, 0.0, 14.8], [0.0, 2.68, 14.8], [1.89, 2.68, 14.8], [-1.89, 6.7, 16.14], [1.89, 4.02, 16.14], [0.0, 2.68, 17.48], [0.0, 0.0, 17.48], [-1.89, 5.36, 17.48], [1.89, 4.02, 18.82], [-1.89, 6.7, 18.82], [0.0, 8.04, 6.77], [0.0, 5.36, 6.77], [1.89, 5.36, 6.77], [-1.89, 4.02, 8.11], [1.89, 6.7, 8.11], [0.0, 5.36, 9.45], [0.0, 8.04, 9.45], [1.89, 8.04, 9.45], [1.89, 6.7, 10.79], [-1.89, 4.02, 10.79], [0.0, 8.04, 12.13], [0.0, 5.36, 12.13], [1.89, 5.36, 12.13], [-1.89, 4.02, 13.46], [1.89, 6.7, 13.46], [0.0, 5.36, 14.8], [0.0, 8.04, 14.8], [1.89, 8.04, 14.8], [1.89, 6.7, 16.14], [-1.89, 4.02, 16.14], [0.0, 8.04, 17.48], [0.0, 5.36, 17.48], [1.89, 5.36, 17.48], [-1.89, 4.02, 18.82], [1.89, 6.7, 18.82], [-0.23, 0.99, 31.63], [2.11, 4.57, 30.89], [0.62, 6.35, 30.2], [2.89, 6.35, 29.37], [1.39, 4.57, 28.59], [-0.12, 9.93, 27.79], [2.14, 6.35, 27.02], [0.63, 4.57, 26.25], [2.9, 4.57, 25.47], [1.37, 6.35, 24.68], [-0.15, 1.0, 23.89], [2.13, 4.58, 23.16], [0.6, 6.37, 22.37], [2.88, 6.4, 21.52], [1.41, 4.61, 20.91], [-0.07, 10.05, 19.97], [-0.23, 8.14, 31.63], [-1.68, 6.35, 30.89], [0.62, 2.78, 30.2], [-0.9, 8.14, 29.37], [-2.4, 6.35, 28.59], [-0.12, 6.35, 27.79], [-1.65, 8.14, 27.02], [0.63, 0.99, 26.25], [-0.89, 6.35, 25.47], [1.38, 2.78, 24.69], [-0.16, 8.14, 23.88], [-1.65, 6.34, 23.18], [0.64, 2.79, 22.37], [-0.91, 8.15, 21.43], [-2.37, 6.32, 20.95], [-0.06, 6.27, 19.98], [-0.23, 4.57, 31.63], [-1.68, 2.78, 30.89], [-3.17, 4.57, 30.2], [-0.9, 4.57, 29.37], [1.39, 8.14, 28.59], [-0.12, 2.78, 27.79], [-1.65, 4.57, 27.02], [0.63, 8.14, 26.25], [-0.89, 2.78, 25.47], [-2.42, 4.57, 24.68], [-0.15, 4.56, 23.89], [-1.67, 2.78, 23.12], [-3.19, 4.55, 22.36], [-0.91, 4.52, 21.52], [1.36, 8.13, 20.78], [-0.05, 2.76, 19.93]], "relaxed_positions_A": [[0.0, 2.68, 6.77], [0.0, 0.0, 6.77], [-1.89, 5.36, 6.77], [1.89, 4.02, 8.11], [-1.89, 6.7, 8.11], [0.0, 0.0, 9.45], [0.0, 2.68, 9.45], [1.89, 2.68, 9.45], [-1.89, 6.7, 10.79], [1.89, 4.02, 10.79], [0.0, 2.68, 12.13], [0.0, 0.0, 12.13], [-1.89, 5.36, 12.13], [1.89, 4.02, 13.46], [-1.89, 6.7, 13.46], [0.01, -0.02, 14.77], [-0.01, 2.68, 14.78], [1.91, 2.68, 14.8], [-1.89, 6.66, 16.08], [1.9, 4.06, 16.08], [0.02, 2.68, 17.42], [0.15, -0.19, 17.39], [-1.76, 5.4, 17.47], [1.9, 3.83, 18.64], [-1.87, 6.89, 18.63], [0.0, 8.04, 6.77], [0.0, 5.36, 6.77], [1.89, 5.36, 6.77], [-1.89, 4.02, 8.11], [1.89, 6.7, 8.11], [0.0, 5.36, 9.45], [0.0, 8.04, 9.45], [1.89, 8.04, 9.45], [1.89, 6.7, 10.79], [-1.89, 4.02, 10.79], [0.0, 8.04, 12.13], [0.0, 5.36, 12.13], [1.89, 5.36, 12.13], [-1.89, 4.02, 13.46], [1.89, 6.7, 13.46], [0.01, 5.38, 14.77], [0.01, 8.04, 14.81], [1.89, 8.04, 14.83], [1.97, 6.73, 16.21], [-1.83, 3.99, 16.22], [0.45, 8.04, 18.18], [0.15, 5.55, 17.39], [2.03, 5.32, 17.47], [-1.37, 4.23, 18.96], [2.42, 6.49, 18.96], [-0.04, 0.89, 31.61], [2.29, 4.46, 30.86], [0.8, 6.25, 30.17], [3.07, 6.25, 29.34], [1.58, 4.46, 28.56], [0.06, 9.82, 27.77], [2.33, 6.25, 27.0], [0.82, 4.46, 26.23], [3.08, 4.46, 25.44], [1.56, 6.25, 24.63], [0.06, 0.89, 23.87], [2.33, 4.48, 23.11], [0.8, 6.3, 22.28], [3.13, 6.29, 21.53], [1.64, 4.54, 20.83], [0.12, 9.91, 19.87], [-0.04, 8.04, 31.61], [-1.5, 6.25, 30.86], [0.8, 2.68, 30.17], [-0.72, 8.04, 29.34], [-2.21, 6.25, 28.56], [0.06, 6.25, 27.77], [-1.46, 8.04, 27.0], [0.82, 0.89, 26.23], [-0.7, 6.25, 25.44], [1.59, 2.68, 24.66], [0.04, 8.04, 23.83], [-1.46, 6.23, 23.11], [0.89, 2.68, 22.35], [-0.72, 8.03, 21.27], [-2.15, 6.17, 20.82], [0.13, 6.16, 19.87], [-0.04, 4.46, 31.61], [-1.5, 2.68, 30.86], [-2.98, 4.46, 30.17], [-0.72, 4.46, 29.34], [1.58, 8.04, 28.56], [0.06, 2.68, 27.77], [-1.46, 4.46, 27.0], [0.82, 8.04, 26.23], [-0.7, 2.68, 25.44], [-2.23, 4.46, 24.63], [0.05, 4.46, 23.87], [-1.45, 2.68, 23.08], [-2.99, 4.42, 22.28], [-0.66, 4.43, 21.53], [1.61, 8.04, 20.68], [0.2, 2.68, 20.0]], "largest_force_eV_per_A": 0.075}, "run_times": ["structure search with the learned potential PET-MAD and D3 (98 atoms): 259 s on 16 vCPUs (AMD EPYC).", "r²SCAN+rVV10 relaxation of a slab in our DFT code, 10 runs (48 to 98 atoms): 123 to 4,025 s each on 16 vCPUs (AMD EPYC, Intel Xeon).", "r²SCAN+rVV10 single point of a slab in our DFT code, 3 runs (98 atoms): 420 to 564 s each on 60 vCPUs (AMD EPYC).", "r²SCAN+rVV10 single point of a slab in our DFT code, 4 runs (48 to 50 atoms): 97 to 214 s each on 16 vCPUs (AMD EPYC, Intel Xeon)."]}